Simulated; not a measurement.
{"formula": "C15H19AuClN3O", "space_group": "P-1", "property": "Bader charges", "method": {"name": "r²SCAN+rVV10, with Bader's analysis of the density", "program": "our DFT code", "known_error": "In our tests on over 100 crystals, our DFT code's and VASP's mean charges of an element differed by 0.01 e in the median, and by about 0.3 e at most, in perchlorates, where our DFT code's match a calculation with all the electrons."}, "notes": ["Sites are numbered by element in the order of the structure's list, and are given only where an element's atoms differ by 0.05 e or more.", "A Bader charge is not an oxidation state: in a salt it's usually smaller, and in an alloy it also counts how the atoms share the space.", "Our own script averages the atoms' charges, and gives any maximum of the density on a bond between two like atoms of a non-metal or metalloid to those atoms.", "The values leave out spin–orbit coupling.", "The remaining notes are on the crystal's structure and ground state.", "In a crystal of molecules, the gap in r²SCAN+rVV10 was typically 35 to 45% narrower than by G₀W₀ in our tests.", "With spin–orbit coupling a gap in r²SCAN+rVV10 is usually too narrow, so it needn't be nearer the real one than the gap without."], "values": {"mean_charges_e": {"N": -1.0, "H": 0.07, "Au": 0.24, "C": 0.21, "O": -1.18, "Cl": -0.57}, "charges_of_unlike_sites_e": {"N1": -0.88, "N2": -0.79, "N3": -1.34, "H1": 0.01, "H2": 0.02, "H3": 0.02, "H4": 0.0, "H5": 0.07, "H6": 0.01, "H7": 0.04, "H8": 0.61, "H9": 0.06, "H10": 0.04, "H11": 0.08, "H12": 0.08, "H13": 0.03, "H14": 0.01, "H15": -0.01, "H16": 0.02, "H17": 0.21, "H18": 0.08, "H19": 0.02, "C1": 0.98, "C2": 0.01, "C3": 0.35, "C4": 0.53, "C5": -0.05, "C6": -0.05, "C7": -0.02, "C8": -0.04, "C9": 0.02, "C10": -0.03, "C11": -0.02, "C12": 0.35, "C13": 1.09, "C14": 0.02, "C15": 0.0}, "mean_basin_volumes_Å3": {"N": 11.2, "H": 6.2, "Au": 29.7, "C": 9.0, "O": 15.7, "Cl": 32.5}}, "structure": {"cell": {"a": 6.881, "b": 10.792, "c": 11.099, "alpha": 116.12, "beta": 97.17, "gamma": 90.01}, "sites": [["N", "2i", 0.0234, 0.2859, 0.2489], ["N", "2i", 0.1952, 0.3605, 0.3182], ["N", "2i", 0.2255, 0.1394, 0.2545], ["H", "2i", 0.0468, 0.4775, 0.1633], ["H", "2i", 0.0502, 0.6775, 0.9746], ["H", "2i", 0.0765, 0.4553, 0.6021], ["H", "2i", 0.1816, 0.3208, 0.7339], ["H", "2i", 0.2004, 0.8215, 0.5954], ["H", "2i", 0.2063, 0.4678, 0.9822], ["H", "2i", 0.2133, 0.6584, 0.3564], ["H", "2i", 0.2402, 0.5211, 0.4819], ["H", "2i", 0.2316, 0.0745, 0.6684], ["H", "2i", 0.2562, 0.7468, 0.1889], ["H", "2i", 0.2621, 0.7241, 0.8338], ["H", "2i", 0.2652, 0.9344, 0.1303], ["H", "2i", 0.2796, 0.1623, 0.503], ["H", "2i", 0.3807, 0.5815, 0.9723], ["H", "2i", 0.4152, 0.3763, 0.6035], ["H", "2i", 0.4252, 0.3384, 0.8107], ["H", "2i", 0.4691, 0.2908, 0.3633], ["H", "2i", 0.4734, 0.0302, 0.2408], ["H", "2i", 0.4962, 0.5305, 0.7488], ["Au", "2i", 0.16, 0.006, 0.893], ["C", "2i", 0.0365, 0.15, 0.2079], ["C", "2i", 0.0872, 0.5903, 0.8836], ["C", "2i", 0.1414, 0.6444, 0.7851], ["C", "2i", 0.2025, 0.5301, 0.6572], ["C", "2i", 0.2211, 0.8609, 0.5231], ["C", "2i", 0.2276, 0.7689, 0.3883], ["C", "2i", 0.2389, 0.0024, 0.5635], ["C", "2i", 0.2518, 0.8183, 0.2943], ["C", "2i", 0.2517, 0.5107, 0.9166], ["C", "2i", 0.2651, 0.0517, 0.4701], ["C", "2i", 0.2726, 0.9601, 0.335], ["C", "2i", 0.3154, 0.0108, 0.2341], ["C", "2i", 0.3161, 0.2676, 0.3191], ["C", "2i", 0.3078, 0.3955, 0.787], ["C", "2i", 0.3697, 0.4563, 0.696], ["O", "2i", 0.2564, 0.5925, 0.5757], ["Cl", "2i", 0.38, 0.1942, 0.0016]], "relaxed_in": "r²SCAN+rVV10", "starting_structure": "a measured one from the Crystallography Open Database"}, "ground_state": {"method": "r²SCAN+rVV10", "program": "our DFT code", "energy_above_hull_meV_per_atom": 184, "magnetic_order": "none"}, "run_times": {"this_property": ["Our DFT code, r²SCAN+rVV10 single point with Bader charges (80 atoms, 72 k-points): 94 s on 16 vCPUs (Intel Xeon)."]}}